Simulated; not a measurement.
{"material": "amorphous SiO₂/largely crystalline HfO₂ with an oxide layer of 75% Be and 25% Ca", "family": "dipole layers between amorphous silica and largely crystalline hafnia", "design": {"dopant": "Be", "codopant": "Ca", "share": 25}, "added_cations_1e14_per_cm2": {"Be": 5.44, "Ca": 1.81}, "method": "Learned potentials made this structure. NEP89 quenched the two films, and PET-MAD relaxed them, and then, with every mass set to 25 u, melted the middle of the stack at 5000 K, held it at 3200 K for 4.5 ps, cooled it to 1400 K in 9 ps and then to 100 K, and relaxed it. r²SCAN at 500 eV (PAW, Γ point, dipole correction) then relaxed it for up to 12 steps, towards 0.12 eV/Å. Atoms tagged 0 stayed where the potentials put them, and those tagged 2 moved as one body. The undoped stacks' and crystalline oxides' values were calculated beforehand in the DFT code, with the same PAW files. A threshold shift is the vacuum step of a blank, which is the same stack with a layer of HfO₂, less this stack's.", "check_against_measurements": "This method missed its check: for six elements, differences between mean shifts were 0.32 V off, where 0.25 was allowed and predicting no change gives 0.44. That supports a large change's direction, and not its size. The other quantities are unchecked. No measured shift was compared for Be. No measured shift was compared for Ca.", "limits": "There is no silicon channel, gate metal or fixed charge, and the layer was put at the interface by hand. The potentials have no explicit long-range electrostatics. PET-MAD's energies favour large dipoles more than r²SCAN's do, so it probably exaggerates differences between layers. The slab's free faces can set its gap. The melt's height is fixed by an assumed volume for each oxide, which the added thickness mostly repeats.", "note": "This is one small glass. Its step scatters from glass to glass by 0.6 to 1.2 V, depending on the layer, so only the mean of many is a prediction. A state's shares are as the DFT code divides it among the atoms, and another division would give other shares.", "zero_of_the_shifts": "The blank only adds HfO₂ to HfO₂, which should shift nothing, yet its vacuum step lies 0.26 ± 0.05 V from that of the stack with no layer, for an unknown cause. So the zero of these shifts is unsure by about that much, and those from the blank were mostly more negative than the measured ones. This layer's mean shift is negative from the blank and positive from the stack with no layer, so the calculation doesn't show which way it moves a threshold.", "threshold_shift_of_all_cells_V": {"mean": -0.222, "standard_error": 0.069, "cells": 128, "mean_from_the_stack_with_no_layer": 0.042}, "r2SCAN": {"vacuum_step_hafnia_less_silica_eV": -1.44, "slab_gap_eV": 4.16, "highest_filled_state_shares": {"O": 0.94, "Si": 0.02, "Hf": 0.03, "Be": 0.0, "Ca": 0.01}, "lowest_empty_state_shares": {"O": 0.41, "Si": 0.0, "Hf": 0.59, "Be": 0.0, "Ca": 0.0}, "threshold_shift_V": -0.08, "largest_force_left_eV_per_angstrom": 0.916, "dopants": {"Be": {"effective_coordination_number": 3.17, "oxygen_bond_angstrom": 1.577, "share_of_its_oxygens_on_Si": 0.25, "share_of_its_oxygens_on_Hf": 0.75}, "Ca": {"effective_coordination_number": 4.01, "oxygen_bond_angstrom": 2.342, "share_of_its_oxygens_on_Si": 0.43, "share_of_its_oxygens_on_Hf": 0.71}}, "Si_O_Si_bridges": 42, "oxygens_on_one_Si": 12, "O_O_bonds": 0}, "structure_from_the_learned_potentials": {"cell_angstrom": [10.5, 10.5, 28.0], "elements": "O Si O Si O O O Si O O Si Si O O Si Si O Si O Si O O O O O O Si O O Si Si O Si O O O O O O O O O Si O Si Si Si Si O O O O O O O O Si Si O O O O Si Si O O Si O O O O Si O O Hf O Hf O O O O O O O Hf Hf O Hf O O O O O O O O O O O Hf O Hf O O O Hf Hf O Hf O Hf O O O O Hf O O O O O Hf Hf Hf O Hf O Hf O O O O O Hf Hf O Hf Hf Hf O Hf O Hf O O O O O Be O O Be O Be Be O Ca Ca Be Be", "tags": "1001101011100111000101100011100111001000000110010111100010001011001111101211211111111112221221112222222121112221222121212221111122212112222111221111111111111111", "positions_angstrom": [[5.871, 1.808, 12.77], [8.084, 5.656, 6.743], [2.458, 1.23, 7.939], [1.671, 0.791, 12.343], [4.277, 6.236, 10.088], [4.621, 7.228, 5.648], [2.422, 3.16, 9.979], [8.967, 0.831, 7.327], [2.582, 10.059, 12.92], [5.602, 8.37, 10.659], [3.012, 3.422, 11.459], [7.81, 8.662, 6.944], [7.625, 8.585, 8.577], [8.192, 6.863, 10.559], [2.074, 5.435, 13.598], [6.605, 9.225, 9.707], [8.011, 5.58, 8.371], [2.859, 3.557, 5.91], [8.404, 7.239, 6.416], [7.704, 6.716, 12.093], [5.014, 1.647, 7.386], [8.527, 5.527, 12.785], [7.876, 2.428, 14.711], [6.356, 9.006, 6.312], [0.539, 3.223, 8.107], [4.599, 8.04, 8.111], [5.957, 2.758, 11.411], [9.376, 4.549, 10.444], [6.116, 6.323, 12.136], [5.016, 5.669, 6.062], [3.93, 6.607, 8.538], [7.338, 10.067, 10.92], [1.249, 7.392, 9.404], [2.417, 4.743, 12.162], [9.648, 1.973, 6.378], [4.716, 5.544, 7.64], [1.096, 0.638, 10.794], [10.43, 6.488, 9.095], [6.643, 5.344, 5.978], [5.637, 10.237, 8.901], [2.336, 6.854, 8.295], [2.965, 3.714, 7.521], [6.07, 1.26, 8.533], [7.311, 3.566, 11.61], [4.933, 7.049, 11.301], [10.417, 3.417, 6.589], [4.815, 8.59, 6.582], [8.472, 9.589, 12.017], [9.85, 0.458, 8.622], [9.749, 9.471, 11.043], [8.606, 10.497, 13.332], [2.683, 2.087, 12.305], [1.794, 7.306, 10.871], [3.967, 4.629, 5.315], [7.546, 1.38, 7.885], [0.984, 8.976, 9.187], [6.266, 2.095, 14.398], [3.644, 0.997, 6.797], [3.87, 9.921, 6.367], [9.304, 4.615, 6.358], [4.618, 3.65, 11.422], [1.226, 3.705, 5.606], [9.036, 5.87, 9.584], [8.791, 4.154, 11.904], [8.76, 9.914, 6.539], [3.258, 1.998, 5.55], [0.15, 10.18, 9.859], [3.906, 7.594, 12.464], [5.978, 2.049, 9.949], [8.467, 9.039, 16.195], [0.588, 1.059, 13.527], [2.073, 2.758, 8.474], [10.167, 7.039, 16.759], [3.163, 8.941, 20.863], [1.568, 3.31, 17.157], [8.481, 2.203, 18.992], [1.411, 7.827, 21.149], [8.267, 10.047, 18.536], [1.0, 2.292, 18.768], [3.282, 4.47, 16.804], [7.952, 8.185, 12.708], [9.327, 1.312, 16.597], [3.294, 2.018, 17.287], [1.541, 6.943, 13.434], [3.334, 0.603, 18.617], [3.203, 6.027, 18.626], [3.43, 6.909, 16.822], [10.162, 10.414, 22.252], [8.41, 4.011, 22.678], [4.909, 4.011, 22.685], [1.372, 5.023, 18.463], [8.413, 1.206, 22.627], [1.413, 9.265, 22.675], [6.602, 7.684, 17.309], [8.446, 7.51, 18.973], [8.606, 4.954, 18.542], [10.16, 8.941, 20.862], [8.41, 9.263, 22.677], [4.91, 6.454, 22.628], [3.162, 5.161, 22.254], [10.158, 1.164, 20.667], [3.163, 10.41, 22.254], [1.408, 6.455, 22.62], [1.312, 1.956, 15.735], [1.407, 1.207, 22.624], [8.343, 3.315, 17.247], [10.162, 0.63, 18.476], [0.346, 9.565, 17.069], [6.661, 10.412, 22.254], [3.164, 3.691, 20.863], [8.409, 2.576, 21.152], [5.211, 3.005, 15.165], [6.657, 3.692, 20.864], [3.163, 1.164, 20.672], [4.912, 9.262, 22.681], [10.233, 6.267, 18.491], [6.656, 6.415, 20.672], [1.459, 7.625, 18.95], [6.658, 8.943, 20.862], [5.008, 2.18, 19.077], [10.161, 6.414, 20.667], [8.41, 7.827, 21.151], [6.66, 5.16, 22.256], [8.171, 0.259, 15.253], [5.177, 10.156, 18.21], [10.436, 2.822, 14.528], [4.661, 7.558, 19.001], [4.707, 8.463, 17.028], [1.414, 4.013, 22.677], [3.162, 6.414, 20.67], [4.914, 1.205, 22.63], [4.946, 4.951, 18.702], [8.412, 6.452, 22.621], [5.021, 3.32, 17.24], [6.781, 6.045, 18.503], [10.162, 3.689, 20.862], [4.911, 7.824, 21.153], [1.413, 2.576, 21.15], [10.162, 5.161, 22.251], [1.461, 10.316, 19.089], [6.737, 0.829, 18.695], [3.532, 5.807, 14.405], [4.91, 2.574, 21.154], [6.66, 1.166, 20.67], [10.094, 3.816, 16.403], [2.935, 9.544, 17.26], [6.689, 1.974, 17.103], [1.259, 4.37, 14.479], [7.929, 8.567, 17.792], [6.202, 0.472, 14.855], [9.801, 3.239, 12.683], [3.418, 5.691, 15.912], [4.537, 8.425, 14.933], [4.002, 7.289, 14.058], [2.22, 7.613, 12.238], [6.718, 4.569, 16.994], [1.785, 10.344, 15.272], [4.86, 9.92, 13.153], [9.885, 8.482, 16.526], [1.54, 9.052, 18.092]]}, "structure_after_r2SCAN": {"cell_angstrom": [10.5, 10.5, 28.0], "elements": "O Si O Si O O O Si O O Si Si O O Si Si O Si O Si O O O O O O Si O O Si Si O Si O O O O O O O O O Si O Si Si Si Si O O O O O O O O Si Si O O O O Si Si O O Si O O O O Si O O Hf O Hf O O O O O O O Hf Hf O Hf O O O O O O O O O O O Hf O Hf O O O Hf Hf O Hf O Hf O O O O Hf O O O O O Hf Hf Hf O Hf O Hf O O O O O Hf Hf O Hf Hf Hf O Hf O Hf O O O O O Be O O Be O Be Be O Ca Ca Be Be", "tags": "1001101011100111000101100011100111001000000110010111100010001011001111101211211111111112221221112222222121112221222121212221111122212112222111221111111111111111", "positions_angstrom": [[6.144, 1.952, 12.57], [8.084, 5.656, 6.743], [2.458, 1.23, 7.939], [1.791, 0.676, 12.163], [4.319, 6.178, 10.05], [4.621, 7.228, 5.648], [2.455, 3.077, 9.96], [8.967, 0.831, 7.327], [2.419, 9.827, 12.849], [5.549, 8.364, 10.691], [3.041, 3.246, 11.433], [7.81, 8.662, 6.944], [7.625, 8.585, 8.577], [8.205, 6.843, 10.555], [1.823, 5.109, 13.506], [6.594, 9.214, 9.725], [8.011, 5.58, 8.371], [2.859, 3.557, 5.91], [8.404, 7.239, 6.416], [7.746, 6.7, 12.095], [5.014, 1.647, 7.386], [8.556, 5.482, 12.757], [7.742, 2.072, 14.806], [6.356, 9.006, 6.312], [0.539, 3.223, 8.107], [4.599, 8.04, 8.111], [5.956, 2.906, 11.281], [9.449, 4.539, 10.433], [6.15, 6.353, 12.171], [5.016, 5.669, 6.062], [3.93, 6.607, 8.538], [7.366, 10.013, 10.945], [1.236, 7.393, 9.376], [2.144, 4.398, 12.093], [9.648, 1.973, 6.378], [4.716, 5.544, 7.64], [1.253, 0.61, 10.612], [10.43, 6.488, 9.095], [6.643, 5.344, 5.978], [5.637, 10.237, 8.901], [2.336, 6.854, 8.295], [2.965, 3.714, 7.521], [6.07, 1.26, 8.533], [7.16, 3.93, 11.238], [4.955, 6.96, 11.276], [10.417, 3.417, 6.589], [4.815, 8.59, 6.582], [8.53, 9.578, 12.032], [9.85, 0.458, 8.622], [9.808, 9.543, 11.059], [8.791, 10.368, 13.426], [3.012, 1.782, 12.128], [1.767, 7.237, 10.834], [3.967, 4.629, 5.315], [7.546, 1.38, 7.885], [0.984, 8.976, 9.187], [6.209, 1.778, 14.182], [3.644, 0.997, 6.797], [3.87, 9.921, 6.367], [9.304, 4.615, 6.358], [4.576, 3.723, 11.435], [1.226, 3.705, 5.606], [9.051, 5.852, 9.576], [8.651, 4.15, 11.779], [8.76, 9.914, 6.539], [3.258, 1.998, 5.55], [0.174, 10.193, 9.821], [3.824, 7.29, 12.428], [5.925, 2.106, 9.887], [8.094, 8.394, 15.922], [0.648, 1.227, 13.116], [2.073, 2.758, 8.474], [9.688, 6.301, 16.545], [2.806, 8.081, 20.643], [1.253, 2.52, 17.003], [8.074, 1.395, 18.821], [1.053, 6.966, 20.928], [7.901, 9.216, 18.347], [0.846, 1.405, 18.611], [2.954, 3.675, 16.534], [8.026, 8.158, 12.707], [9.032, 0.614, 16.603], [2.964, 1.16, 16.918], [1.448, 6.674, 13.386], [2.902, -0.16, 18.383], [2.851, 5.21, 18.416], [3.132, 6.136, 16.638], [9.804, 9.553, 22.031], [8.052, 3.151, 22.457], [4.551, 3.15, 22.465], [1.052, 4.203, 18.286], [8.055, 0.345, 22.406], [1.056, 8.405, 22.455], [6.277, 6.904, 17.112], [8.1, 6.695, 18.772], [8.237, 4.163, 18.398], [9.803, 8.081, 20.642], [8.052, 8.403, 22.457], [4.553, 5.594, 22.408], [2.805, 4.3, 22.033], [9.8, 0.304, 20.447], [2.806, 9.55, 22.034], [1.05, 5.595, 22.4], [0.778, 1.314, 15.515], [1.049, 0.346, 22.404], [8.05, 2.553, 17.063], [9.799, -0.243, 18.342], [-0.022, 8.794, 16.848], [6.304, 9.551, 22.034], [2.806, 2.831, 20.642], [8.052, 1.715, 20.931], [4.99, 2.447, 14.955], [6.3, 2.832, 20.644], [2.805, 0.304, 20.451], [4.554, 8.402, 22.461], [9.871, 5.437, 18.231], [6.298, 5.554, 20.452], [1.101, 6.795, 18.698], [6.301, 8.082, 20.641], [4.643, 1.366, 18.819], [9.803, 5.553, 20.447], [8.052, 6.966, 20.931], [6.302, 4.3, 22.035], [7.906, -0.275, 15.223], [4.779, 9.365, 18.078], [10.144, 2.494, 14.277], [4.352, 6.71, 18.817], [4.368, 7.706, 16.92], [1.056, 3.153, 22.457], [2.805, 5.554, 20.45], [4.557, 0.345, 22.41], [4.572, 4.117, 18.481], [8.055, 5.592, 22.401], [4.683, 2.526, 16.999], [6.418, 5.238, 18.308], [9.804, 2.829, 20.642], [4.553, 6.964, 20.932], [1.055, 1.715, 20.93], [9.804, 4.301, 22.03], [1.091, 9.437, 18.914], [6.377, 0.026, 18.48], [3.342, 5.292, 14.245], [4.552, 1.714, 20.934], [6.302, 0.306, 20.45], [9.823, 3.201, 16.358], [2.553, 8.769, 17.047], [6.388, 1.069, 16.806], [0.889, 4.112, 14.354], [7.583, 7.747, 17.62], [6.115, 0.115, 14.319], [9.255, 2.968, 12.564], [3.164, 4.942, 15.715], [4.353, 7.905, 14.873], [3.859, 6.785, 13.973], [2.172, 7.343, 12.213], [6.377, 3.746, 16.855], [1.495, 9.809, 15.104], [4.626, 9.465, 13.118], [9.489, 7.756, 16.25], [1.173, 8.232, 17.857]]}, "run_times": ["melt and quench of 2 cells with the learned potential PET-MAD, 64 runs (160 atoms): 3,147 to 11,234 s each on 4 vCPUs (AMD EPYC, Intel Xeon).", "r²SCAN relaxation, 128 runs (160 atoms): 100 to 1,109 s each on 16 vCPUs (AMD EPYC, Intel Xeon).", "HSE06 single point, 4 runs (160 atoms): 388 to 697 s each on 16 vCPUs (AMD EPYC, Intel Xeon)."]}